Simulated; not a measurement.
{"formula": "ZrNi4Sb", "space_group": "F-43m", "property": "magnetic moments under pressure", "method": {"name": "r²SCAN, from cells of slightly less and more volume with the shape and atoms relaxed, at 0 K", "program": "dft", "known_error": "In our tests of r²SCAN on three strongly magnetic metals, the net moment's fall with pressure was within 12% of the measured one in two of them, but three times too small in YFe₂, and in 29 crystals whose d ln m/d ln V was 1 or more, another meta-GGA found no magnetic order in half, and typically differed by a factor of two in the rest."}, "notes": ["The values leave out spin–orbit coupling.", "The remaining notes are on the crystal's structure and ground state.", "r²SCAN can give a metal moments that are too large, or that the real one lacks, and can choose the wrong order."], "structure": {"cell": {"a": 6.883}, "sites": [["Zr", "4a", 0, 0, 0], ["Ni", "16e", 0.6256, 0.6256, 0.6256], ["Sb", "4c", 0.25, 0.25, 0.25]], "relaxed_in": "r²SCAN", "starting_structure": "a calculated one from the Alexandria database"}, "values": {"log_moment_slope_with_log_volume": 1.09, "hydrostatic_bulk_modulus_GPa": 177}, "ground_state": {"method": "r²SCAN", "program": "dft", "energy_above_hull_meV_per_atom": 84, "magnetic_order": "ferromagnetic"}, "notes_on_the_results": {"notes": ["With 2% less and more volume (steps of 0.02 in ln V), and the shape and atoms relaxed, in the same magnetic order, the pressure changes by +3.72 and −3.38 GPa, which is a bulk modulus of 177 GPa.", "The integral of the spin density's size, which is 0.32 μB per atom, changes by −2.12% when squeezed and by +2.23% when stretched, so d ln m/d ln V is 1.09. The net moment changes by −0.005 and +0.005 μB per formula unit."]}, "run_times": {"this_property": ["r²SCAN relaxation in a fixed cell, 3 runs (6 atoms, 10×10×10 k-mesh, spin-polarised): from 5 s to 12 s (both of those: 3 steps) on 16 vCPUs, summing to 24 s."]}}